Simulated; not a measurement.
{"material": "amorphous SiO₂/largely crystalline HfO₂ with an oxide layer of 75% Sn and 25% Ge", "family": "dipole layers between amorphous silica and largely crystalline hafnia", "design": {"dopant": "Sn", "codopant": "Ge", "share": 25}, "added_cations_1e14_per_cm2": {"Ge": 1.81, "Sn": 5.44}, "method": "Learned potentials made this structure. NEP89 quenched the two films, and PET-MAD relaxed them, and then, with every mass set to 25 u, melted the middle of the stack at 5000 K, held it at 3200 K for 4.5 ps, cooled it to 1400 K in 9 ps and then to 100 K, and relaxed it. r²SCAN at 500 eV (PAW, Γ point, dipole correction) then relaxed it for up to 12 steps, towards 0.12 eV/Å. Atoms tagged 0 stayed where the potentials put them, and those tagged 2 moved as one body. The undoped stacks' and crystalline oxides' values were calculated beforehand in the DFT code, with the same PAW files. A threshold shift is the vacuum step of a blank, which is the same stack with a layer of HfO₂, less this stack's.", "check_against_measurements": "This method missed its check: for six elements, differences between mean shifts were 0.32 V off, where 0.25 was allowed and predicting no change gives 0.44. That supports a large change's direction, and not its size. The other quantities are unchecked. No measured shift was compared for Ge. No measured shift was compared for Sn.", "limits": "There is no silicon channel, gate metal or fixed charge, and the layer was put at the interface by hand. The potentials have no explicit long-range electrostatics. PET-MAD's energies favour large dipoles more than r²SCAN's do, so it probably exaggerates differences between layers. The slab's free faces can set its gap. The melt's height is fixed by an assumed volume for each oxide, which the added thickness mostly repeats.", "note": "This is one small glass. Its step scatters from glass to glass by 0.6 to 1.2 V, depending on the layer, so only the mean of many is a prediction. A state's shares are as the DFT code divides it among the atoms, and another division would give other shares.", "zero_of_the_shifts": "The blank only adds HfO₂ to HfO₂, which should shift nothing, yet its vacuum step lies 0.26 ± 0.05 V from that of the stack with no layer, for an unknown cause. So the zero of these shifts is unsure by about that much, and those from the blank were mostly more negative than the measured ones.", "threshold_shift_of_all_cells_V": {"mean": 0.03, "standard_error": 0.074, "cells": 123, "mean_from_the_stack_with_no_layer": 0.295}, "r2SCAN": {"vacuum_step_hafnia_less_silica_eV": -1.575, "slab_gap_eV": 2.556, "highest_filled_state_shares": {"Si": 0.0, "O": 0.95, "Hf": 0.05, "Sn": 0.0, "Ge": 0.0}, "lowest_empty_state_shares": {"Si": 0.01, "O": 0.6, "Hf": 0.05, "Sn": 0.32, "Ge": 0.03}, "threshold_shift_V": -0.278, "largest_force_left_eV_per_angstrom": 0.081, "dopants": {"Ge": {"effective_coordination_number": 3.98, "oxygen_bond_angstrom": 1.748, "share_of_its_oxygens_on_Si": 0.43, "share_of_its_oxygens_on_Hf": 0.0}, "Sn": {"effective_coordination_number": 5.02, "oxygen_bond_angstrom": 2.045, "share_of_its_oxygens_on_Si": 0.14, "share_of_its_oxygens_on_Hf": 0.64}}, "Si_O_Si_bridges": 42, "oxygens_on_one_Si": 13, "O_O_bonds": 0}, "structure_from_the_learned_potentials": {"cell_angstrom": [10.5, 10.5, 29.0], "elements": "Si Si Si O O O O O Si O O O O O O O O O Si O Si O O O Si O O O O O Si O Si O O Si Si O Si Si Si O O O Si O O O Si O O Si O Si Si O O O O O O O O Si O O O Si Si O Si Si Hf O O Hf Hf O Hf O O O O O O Hf O Hf O Hf Hf O O Hf Hf O O O O Hf O O Hf O O O O Hf Hf Hf O Hf O O O O O Hf O O O O O Hf O Hf Hf O Hf O O O Hf O Hf O O O O O Hf O O O Sn O O Sn Ge O Ge O Sn O O O O O Sn O O O O O Sn Sn O O", "tags": "101000110010010110110100101010110101100011110110011011010001100101011000122122212221121222221212122211121121112211112121112121221111222221211121111111111111111111111111", "positions_angstrom": [[4.647, 8.863, 10.729], [5.356, 6.507, 5.678], [5.525, 1.639, 9.015], [4.18, 5.397, 5.516], [1.628, 4.806, 5.445], [1.114, 8.47, 7.612], [4.825, 2.49, 10.201], [5.297, 4.093, 12.277], [8.049, 5.33, 5.889], [6.78, 2.412, 8.342], [2.124, 10.443, 11.957], [6.089, 2.103, 5.825], [2.906, 4.525, 7.741], [7.798, 0.889, 11.876], [0.042, 10.028, 5.813], [7.494, 2.986, 13.936], [7.524, 5.701, 13.119], [6.75, 5.894, 5.084], [3.07, 5.548, 8.971], [0.987, 8.055, 14.109], [1.043, 8.726, 6.019], [5.444, 7.974, 9.634], [2.514, 9.02, 5.46], [9.442, 9.755, 8.146], [0.144, 1.88, 9.268], [4.476, 9.098, 7.364], [3.304, 8.17, 11.399], [7.927, 3.803, 6.398], [6.262, 0.33, 9.646], [8.487, 1.21, 6.594], [9.111, 3.944, 10.411], [10.239, 0.856, 10.473], [0.017, 8.71, 8.769], [10.494, 4.064, 11.313], [3.513, 2.834, 5.804], [6.987, 10.269, 10.975], [9.894, 2.266, 18.878], [0.571, 7.324, 5.359], [4.574, 1.642, 6.177], [4.758, 7.742, 8.198], [4.346, 3.825, 10.999], [9.369, 2.858, 9.239], [8.388, 9.42, 10.761], [8.264, 7.535, 15.196], [0.358, 5.767, 5.798], [1.481, 2.676, 9.683], [0.979, 9.066, 10.042], [5.62, 6.753, 7.26], [9.351, 6.058, 8.324], [1.738, 5.371, 9.884], [8.77, 5.231, 9.546], [4.083, 9.208, 5.783], [4.315, 5.058, 9.918], [1.496, 3.965, 10.682], [9.804, 0.37, 7.017], [9.715, 7.4, 9.118], [4.896, 7.964, 5.058], [0.142, 5.61, 7.419], [4.504, 1.344, 7.782], [6.102, 8.233, 16.722], [2.815, 3.709, 11.6], [0.369, 1.413, 7.721], [4.37, 0.25, 5.359], [6.385, 4.602, 16.947], [9.456, 5.36, 5.063], [10.306, 2.798, 17.17], [3.315, 7.041, 8.364], [2.371, 9.428, 10.75], [9.257, 0.118, 11.542], [8.207, 6.273, 7.21], [3.06, 4.377, 6.117], [7.349, 2.369, 6.806], [3.197, 1.218, 15.897], [9.742, 5.231, 23.886], [6.246, 8.038, 23.941], [7.966, 10.264, 19.744], [0.996, 9.189, 23.51], [9.744, 10.481, 23.887], [7.993, 3.939, 23.514], [5.776, 9.465, 11.723], [0.994, 7.72, 22.119], [0.992, 5.195, 21.928], [2.743, 5.232, 23.881], [0.023, 5.299, 15.101], [0.515, 6.703, 17.328], [2.744, 1.356, 22.411], [0.933, 2.298, 19.414], [7.996, 9.188, 23.514], [6.241, 2.789, 23.942], [6.243, 1.352, 22.416], [0.994, 3.94, 23.509], [7.992, 2.468, 22.128], [4.877, 1.993, 15.321], [2.745, 6.606, 22.411], [7.901, 5.006, 19.848], [4.502, 10.445, 21.929], [9.733, 9.265, 20.142], [2.745, 8.042, 23.937], [4.499, 5.196, 21.93], [4.494, 3.939, 23.512], [1.827, 0.694, 17.491], [2.982, 6.423, 20.205], [1.356, 9.91, 13.636], [7.995, 7.718, 22.125], [9.492, 1.301, 20.338], [6.268, 6.36, 20.277], [7.993, 5.192, 21.931], [2.715, 7.184, 18.238], [9.97, 7.8, 18.787], [0.873, 0.034, 19.739], [4.497, 7.72, 22.123], [9.742, 1.353, 22.414], [3.323, 10.011, 14.748], [8.88, 3.464, 19.143], [9.752, 0.657, 18.246], [6.311, 3.767, 19.91], [7.993, 10.443, 21.932], [6.094, 2.291, 18.494], [6.243, 5.23, 23.888], [6.222, 1.145, 20.234], [5.555, 7.554, 14.006], [7.248, 5.615, 17.933], [0.992, 10.445, 21.927], [6.007, 7.673, 18.67], [9.747, 8.041, 23.937], [4.565, 10.371, 19.809], [4.498, 9.189, 23.512], [0.992, 2.468, 22.12], [2.617, 2.701, 18.456], [3.623, 3.317, 19.935], [6.29, 9.136, 20.063], [9.474, 6.393, 20.047], [6.245, 6.603, 22.415], [4.495, 2.47, 22.122], [9.743, 6.604, 22.413], [6.244, 10.479, 23.89], [2.745, 10.482, 23.88], [8.086, 8.505, 18.294], [2.742, 2.792, 23.935], [1.354, 8.672, 18.951], [4.509, 5.048, 19.82], [2.755, 0.662, 20.233], [9.744, 2.791, 23.939], [2.112, 4.776, 18.139], [7.788, 9.437, 16.371], [7.143, 3.094, 16.807], [5.068, 3.971, 17.712], [4.631, 8.624, 15.372], [6.897, 6.568, 14.489], [4.145, 8.742, 18.776], [6.988, 4.073, 12.708], [1.246, 1.013, 14.871], [6.816, 1.688, 15.19], [7.833, 3.6, 11.282], [8.615, 0.737, 15.583], [6.3, 10.187, 15.178], [2.425, 3.039, 16.298], [9.932, 9.132, 16.454], [10.487, 0.815, 16.393], [3.167, 7.716, 16.367], [4.587, 6.329, 18.212], [10.035, 10.216, 12.869], [7.118, 0.503, 17.949], [6.22, 5.314, 15.526], [0.93, 4.443, 16.588], [10.335, 7.282, 15.444], [4.325, 1.303, 18.086], [3.681, 9.962, 9.915]]}, "structure_after_r2SCAN": {"cell_angstrom": [10.5, 10.5, 29.0], "elements": "Si Si Si O O O O O Si O O O O O O O O O Si O Si O O O Si O O O O O Si O Si O O Si Si O Si Si Si O O O Si O O O Si O O Si O Si Si O O O O O O O O Si O O O Si Si O Si Si Hf O O Hf Hf O Hf O O O O O O Hf O Hf O Hf Hf O O Hf Hf O O O O Hf O O Hf O O O O Hf Hf Hf O Hf O O O O O Hf O O O O O Hf O Hf Hf O Hf O O O Hf O Hf O O O O O Hf O O O Sn O O Sn Ge O Ge O Sn O O O O O Sn O O O O O Sn Sn O O", "tags": "101000110010010110110100101010110101100011110110011011010001100101011000122122212221121222221212122211121121112211112121112121221111222221211121111111111111111111111111", "positions_angstrom": [[4.589, 8.866, 10.763], [5.356, 6.507, 5.678], [5.52, 1.639, 9.002], [4.18, 5.397, 5.516], [1.628, 4.806, 5.445], [1.114, 8.47, 7.612], [4.857, 2.488, 10.211], [5.234, 4.149, 12.262], [8.049, 5.33, 5.889], [6.78, 2.412, 8.342], [1.948, 10.076, 12.278], [6.089, 2.103, 5.825], [2.906, 4.525, 7.741], [7.709, 1.047, 11.65], [0.042, 10.028, 5.813], [7.055, 2.951, 14.113], [7.136, 5.79, 13.516], [6.75, 5.894, 5.084], [3.075, 5.553, 8.96], [0.342, 8.247, 14.516], [1.043, 8.726, 6.019], [5.405, 8.027, 9.638], [2.514, 9.02, 5.46], [9.442, 9.755, 8.146], [0.11, 1.88, 9.282], [4.476, 9.098, 7.364], [3.317, 8.026, 11.401], [7.927, 3.803, 6.398], [6.171, 0.266, 9.578], [8.487, 1.21, 6.594], [9.114, 3.993, 10.538], [10.292, 0.787, 10.46], [0.017, 8.71, 8.769], [10.535, 4.119, 11.364], [3.513, 2.834, 5.804], [6.919, 10.292, 10.927], [9.184, 2.377, 19.218], [0.571, 7.324, 5.359], [4.574, 1.642, 6.177], [4.758, 7.742, 8.198], [4.339, 3.826, 10.97], [9.29, 2.799, 9.444], [8.331, 9.448, 10.803], [7.656, 7.638, 15.599], [0.358, 5.767, 5.798], [1.426, 2.723, 9.655], [0.954, 8.979, 10.086], [5.62, 6.753, 7.26], [9.351, 6.058, 8.324], [1.743, 5.396, 9.875], [8.798, 5.196, 9.543], [4.083, 9.208, 5.783], [4.323, 5.051, 9.889], [1.495, 3.994, 10.667], [9.804, 0.37, 7.017], [9.683, 7.411, 9.103], [4.896, 7.964, 5.058], [0.142, 5.61, 7.419], [4.504, 1.344, 7.782], [5.445, 8.429, 17.112], [2.813, 3.688, 11.56], [0.369, 1.413, 7.721], [4.37, 0.25, 5.359], [5.759, 4.733, 17.272], [9.456, 5.36, 5.063], [9.688, 2.913, 17.518], [3.315, 7.041, 8.364], [2.285, 9.278, 10.934], [9.161, 0.222, 11.489], [8.207, 6.273, 7.21], [3.06, 4.377, 6.117], [7.349, 2.369, 6.806], [2.645, 1.344, 16.281], [9.01, 5.371, 24.254], [5.513, 8.178, 24.31], [7.261, 10.381, 20.14], [0.263, 9.329, 23.879], [9.012, 10.621, 24.256], [7.26, 4.078, 23.883], [5.743, 9.488, 11.732], [0.262, 7.859, 22.488], [0.26, 5.335, 22.296], [2.01, 5.371, 24.25], [-0.553, 5.468, 15.456], [-0.129, 6.881, 17.718], [2.012, 1.495, 22.78], [0.204, 2.435, 19.81], [7.264, 9.328, 23.883], [5.508, 2.928, 24.311], [5.511, 1.492, 22.785], [0.261, 4.079, 23.878], [7.259, 2.608, 22.497], [4.306, 2.125, 15.643], [2.012, 6.745, 22.78], [7.195, 5.115, 20.216], [3.77, 10.584, 22.298], [9.02, 9.385, 20.54], [2.013, 8.181, 24.306], [3.767, 5.335, 22.298], [3.762, 4.079, 23.88], [1.196, 0.825, 17.854], [2.261, 6.566, 20.547], [0.921, 9.99, 13.909], [7.262, 7.858, 22.494], [8.751, 1.428, 20.688], [5.567, 6.491, 20.637], [7.261, 5.332, 22.3], [2.031, 7.371, 18.603], [9.277, 7.93, 19.186], [0.16, 0.167, 20.135], [3.764, 7.859, 22.492], [9.009, 1.493, 22.783], [2.808, 10.125, 15.131], [8.093, 3.526, 19.434], [9.124, 0.774, 18.592], [5.598, 3.904, 20.282], [7.261, 10.583, 22.3], [5.438, 2.441, 18.834], [5.511, 5.369, 24.257], [5.501, 1.287, 20.582], [5.02, 7.654, 14.334], [6.588, 5.74, 18.293], [0.26, 10.584, 22.296], [5.304, 7.814, 19.045], [9.015, 8.18, 24.306], [3.852, 10.528, 20.177], [3.765, 9.329, 23.881], [0.259, 2.608, 22.489], [1.885, 2.802, 18.826], [2.941, 3.435, 20.256], [5.571, 9.276, 20.435], [8.758, 6.513, 20.422], [5.513, 6.742, 22.784], [3.762, 2.61, 22.491], [9.011, 6.744, 22.782], [5.512, 10.619, 24.259], [2.013, 10.622, 24.249], [7.403, 8.631, 18.68], [2.01, 2.931, 24.304], [0.658, 8.83, 19.353], [3.792, 5.188, 20.187], [2.045, 0.825, 20.588], [9.012, 2.93, 24.308], [1.419, 4.863, 18.486], [7.151, 9.627, 16.778], [6.504, 3.224, 17.108], [4.448, 4.115, 18.04], [4.043, 8.683, 15.702], [6.361, 6.652, 14.811], [3.445, 8.894, 19.142], [6.842, 4.158, 12.9], [0.7, 1.056, 15.216], [6.252, 1.844, 15.487], [7.945, 3.868, 11.607], [8.034, 0.899, 15.969], [5.761, 10.331, 15.481], [1.806, 3.147, 16.625], [9.272, 9.267, 16.856], [9.912, 0.902, 16.733], [2.545, 7.834, 16.709], [3.889, 6.471, 18.583], [9.784, 10.465, 12.928], [6.468, 0.63, 18.315], [5.613, 5.439, 15.846], [0.31, 4.531, 16.902], [9.707, 7.443, 15.844], [3.664, 1.439, 18.409], [3.541, 9.999, 10.132]]}, "run_times": ["melt and quench of 2 cells with the learned potential PET-MAD, 64 runs (168 atoms): 3,478 to 8,667 s each on 4 vCPUs (AMD EPYC).", "r²SCAN relaxation, 128 runs (168 atoms): 98 to 833 s each on 16 vCPUs (AMD EPYC, Intel Xeon).", "HSE06 single point, 4 runs (168 atoms): 520 to 907 s each on 16 vCPUs (AMD EPYC, Intel Xeon)."]}